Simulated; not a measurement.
{"series": "Wet etching by water, with 3 further water molecules: MF₃–OM(OH)₃", "what_changes": "the element M", "about": "These values are gathered from the members' own records, and the series may have further members that aren't given here. A pair of members is compared in the methods that have both. The methods disagree on it if two put it in opposite orders, each by more than any stated margin, and it's otherwise too close to tell if one is within that margin. Signs are counted likewise. A percentage is null where the mean size is within the margin. Agreement between methods doesn't show that they're right.", "quantities": [{"quantity": "the free-energy barrier at 25 °C, in kJ/mol, as the largest rise from the separate reactants, their complex or an intermediate", "methods_and_checks": ["Each cluster is a free molecule, whose name gives the bond that breaks after a dash, or as atoms 1 and 2 of its SMILES, and one step's rate isn't a film's etch rate. The functionals' values are def2-TZVPD single points by PySCF 2.15.1, in SMD water unless another continuum is named, on B3LYP-D4's structures, which a learned potential proposed, and with B3LYP-D4's vibrations. Any CCSD(T) is Psi4 1.11's DLPNO, with MP2's correction to the basis limit and ωB97M-V's solvation. The separate reactants are the cluster alone, and the etchant with its waters, each at 1 mol/L but for water, which is pure. Every method's barrier is along the path whose top is the lowest found by ωB97M-V, though it may start from a minimum beside that path, and every method's highest free energy is on that same path, which needn't be the lowest by the other methods. These calculations missed their check against measurements. ωB97M-V's barriers are 13 kJ/mol (17%) off on average for molecules in water, and order 49 of 53 clearly different pairs rightly, but its differences are about as far off as the measured ones are large. Against films' etch rates it's 27 kJ/mol (30%) off for Si, Ge and their compounds, and 44 (54%) too low for metals' oxides. It orders only 24 of 35 clear pairs of films rightly, and wrongly makes nitride faster than silica in dilute HF, and Ge slower than Si in H₂O₂.", {"for": ["SnF₃–OSn(OH)₃", "TiF₃–OTi(OH)₃", "ZrF₃–OZr(OH)₃", "HfF₃–OHf(OH)₃"], "about": "A metal starts with at most four neighbours here, fewer than it has in many solids, and so may react far more easily than its film. Its levels include its uptake of water, which is taken to be fast, so they aren't like for like with a nonmetal's. It can take up only the case's own few waters, which it shares with any second metal, so it may still have too few."}], "members": [{"member": "SiF₃–OSi(OH)₃", "note": "Associative.", "ωB97M-V": 27.2, "PBE0-D3(BJ)": 28.9, "r²SCAN-D4": 22.9, "LC-ωPBE-D3(BJ)": 29.9, "CCSD(T)": 42.0, "ωB97M-V in C-PCM": 38.0}, {"member": "SnF₃–OSn(OH)₃", "note": "Hydrolysis.", "ωB97M-V": 64.8, "PBE0-D3(BJ)": 63.1, "r²SCAN-D4": 67.0, "LC-ωPBE-D3(BJ)": 68.3, "ωB97M-V in C-PCM": 70.4}, {"member": "TiF₃–OTi(OH)₃", "note": "Hydrolysis.", "ωB97M-V": 48.5, "PBE0-D3(BJ)": 46.1, "r²SCAN-D4": 47.3, "LC-ωPBE-D3(BJ)": 47.4, "ωB97M-V in C-PCM": 53.2}, {"member": "ZrF₃–OZr(OH)₃", "note": "Hydrolysis.", "ωB97M-V": 50.5, "PBE0-D3(BJ)": 44.5, "r²SCAN-D4": 46.2, "LC-ωPBE-D3(BJ)": 51.8, "ωB97M-V in C-PCM": 61.6}, {"member": "HfF₃–OHf(OH)₃", "note": "Hydrolysis.", "ωB97M-V": 63.8, "PBE0-D3(BJ)": 58.0, "r²SCAN-D4": 59.1, "LC-ωPBE-D3(BJ)": 65.6, "ωB97M-V in C-PCM": 75.7}], "agreement": {"margin": 4.0, "all methods": {"on_each_member's_sign": {"agree": 5, "disagree": 0}, "on_each_pair's_order": {"agree": 8, "disagree": 1, "too_close_to_tell": 1}}, "PBE0-D3(BJ) against ωB97M-V": {"on_each_member's_sign": {"agree": 5, "disagree": 0}, "on_each_pair's_order": {"agree": 8, "disagree": 0, "too_close_to_tell": 2}, "mean_difference": -2.84, "mean_absolute_difference_as_percent_of_the_mean_size": 6.9, "mean_absolute_difference_in_changes_between_members_as_percent_of_their_mean_size": 21.5}, "r²SCAN-D4 against ωB97M-V": {"on_each_member's_sign": {"agree": 5, "disagree": 0}, "on_each_pair's_order": {"agree": 8, "disagree": 0, "too_close_to_tell": 2}, "mean_difference": -2.46, "mean_absolute_difference_as_percent_of_the_mean_size": 6.6, "mean_absolute_difference_in_changes_between_members_as_percent_of_their_mean_size": 18.7}, "LC-ωPBE-D3(BJ) against ωB97M-V": {"on_each_member's_sign": {"agree": 5, "disagree": 0}, "on_each_pair's_order": {"agree": 8, "disagree": 0, "too_close_to_tell": 2}, "mean_difference": 1.64, "mean_absolute_difference_as_percent_of_the_mean_size": 4.1, "mean_absolute_difference_in_changes_between_members_as_percent_of_their_mean_size": 11.7}, "ωB97M-V in C-PCM against ωB97M-V": {"on_each_member's_sign": {"agree": 5, "disagree": 0}, "on_each_pair's_order": {"agree": 8, "disagree": 0, "too_close_to_tell": 2}, "mean_difference": 8.82, "mean_absolute_difference_as_percent_of_the_mean_size": 17.3, "mean_absolute_difference_in_changes_between_members_as_percent_of_their_mean_size": 22.0}}}, {"quantity": "the path's highest free energy above the separate reactants at 25 °C, in kJ/mol", "methods_and_checks": ["Each cluster is a free molecule, whose name gives the bond that breaks after a dash, or as atoms 1 and 2 of its SMILES, and one step's rate isn't a film's etch rate. The functionals' values are def2-TZVPD single points by PySCF 2.15.1, in SMD water unless another continuum is named, on B3LYP-D4's structures, which a learned potential proposed, and with B3LYP-D4's vibrations. Any CCSD(T) is Psi4 1.11's DLPNO, with MP2's correction to the basis limit and ωB97M-V's solvation. The separate reactants are the cluster alone, and the etchant with its waters, each at 1 mol/L but for water, which is pure. Every method's barrier is along the path whose top is the lowest found by ωB97M-V, though it may start from a minimum beside that path, and every method's highest free energy is on that same path, which needn't be the lowest by the other methods. These calculations missed their check against measurements. ωB97M-V's barriers are 13 kJ/mol (17%) off on average for molecules in water, and order 49 of 53 clearly different pairs rightly, but its differences are about as far off as the measured ones are large. Against films' etch rates it's 27 kJ/mol (30%) off for Si, Ge and their compounds, and 44 (54%) too low for metals' oxides. It orders only 24 of 35 clear pairs of films rightly, and wrongly makes nitride faster than silica in dilute HF, and Ge slower than Si in H₂O₂.", {"for": ["SnF₃–OSn(OH)₃", "TiF₃–OTi(OH)₃", "ZrF₃–OZr(OH)₃", "HfF₃–OHf(OH)₃"], "about": "A metal starts with at most four neighbours here, fewer than it has in many solids, and so may react far more easily than its film. Its levels include its uptake of water, which is taken to be fast, so they aren't like for like with a nonmetal's. It can take up only the case's own few waters, which it shares with any second metal, so it may still have too few."}], "members": [{"member": "SiF₃–OSi(OH)₃", "ωB97M-V": 27.2, "PBE0-D3(BJ)": 28.9, "r²SCAN-D4": 20.9, "LC-ωPBE-D3(BJ)": 29.9, "CCSD(T)": 42.0, "ωB97M-V in C-PCM": 38.0}, {"member": "SnF₃–OSn(OH)₃", "ωB97M-V": -108.5, "PBE0-D3(BJ)": -90.6, "r²SCAN-D4": -118.3, "LC-ωPBE-D3(BJ)": -101.5, "ωB97M-V in C-PCM": -116.3}, {"member": "TiF₃–OTi(OH)₃", "ωB97M-V": -4.7, "PBE0-D3(BJ)": 17.7, "r²SCAN-D4": -6.0, "LC-ωPBE-D3(BJ)": 9.2, "ωB97M-V in C-PCM": -13.6}, {"member": "ZrF₃–OZr(OH)₃", "ωB97M-V": -62.6, "PBE0-D3(BJ)": -38.3, "r²SCAN-D4": -59.2, "LC-ωPBE-D3(BJ)": -55.2, "ωB97M-V in C-PCM": -99.0}, {"member": "HfF₃–OHf(OH)₃", "ωB97M-V": -78.5, "PBE0-D3(BJ)": -53.0, "r²SCAN-D4": -74.0, "LC-ωPBE-D3(BJ)": -71.4, "ωB97M-V in C-PCM": -112.7}], "agreement": {"margin": 4.0, "all methods": {"on_each_member's_sign": {"agree": 4, "disagree": 1}, "on_each_pair's_order": {"agree": 9, "disagree": 0, "too_close_to_tell": 1}}, "PBE0-D3(BJ) against ωB97M-V": {"on_each_member's_sign": {"agree": 4, "disagree": 1}, "on_each_pair's_order": {"agree": 10, "disagree": 0}, "mean_difference": 18.4, "mean_absolute_difference_as_percent_of_the_mean_size": 32.6, "mean_absolute_difference_in_changes_between_members_as_percent_of_their_mean_size": 15.6}, "r²SCAN-D4 against ωB97M-V": {"on_each_member's_sign": {"agree": 5, "disagree": 0}, "on_each_pair's_order": {"agree": 10, "disagree": 0}, "mean_difference": -1.9, "mean_absolute_difference_as_percent_of_the_mean_size": 9.0, "mean_absolute_difference_in_changes_between_members_as_percent_of_their_mean_size": 11.1}, "LC-ωPBE-D3(BJ) against ωB97M-V": {"on_each_member's_sign": {"agree": 4, "disagree": 1}, "on_each_pair's_order": {"agree": 10, "disagree": 0}, "mean_difference": 7.62, "mean_absolute_difference_as_percent_of_the_mean_size": 13.5, "mean_absolute_difference_in_changes_between_members_as_percent_of_their_mean_size": 6.6}, "ωB97M-V in C-PCM against ωB97M-V": {"on_each_member's_sign": {"agree": 5, "disagree": 0}, "on_each_pair's_order": {"agree": 9, "disagree": 0, "too_close_to_tell": 1}, "mean_difference": -15.3, "mean_absolute_difference_as_percent_of_the_mean_size": 34.8, "mean_absolute_difference_in_changes_between_members_as_percent_of_their_mean_size": 35.0}}}, {"quantity": "the free energy of the whole reaction with the neutral reagent, between separate molecules with no explicit water at 25 °C, in kJ/mol", "methods_and_checks": ["Each cluster is a free molecule, whose name gives the bond that breaks after a dash, or as atoms 1 and 2 of its SMILES, and one step's rate isn't a film's etch rate. The functionals' values are def2-TZVPD single points by PySCF 2.15.1, in SMD water unless another continuum is named, on B3LYP-D4's structures, which a learned potential proposed, and with B3LYP-D4's vibrations. Any CCSD(T) is Psi4 1.11's DLPNO, with MP2's correction to the basis limit and ωB97M-V's solvation. The separate reactants are the cluster alone, and the etchant with its waters, each at 1 mol/L but for water, which is pure.", "Against eight measured equilibria, ωB97M-V's net reactions are 28 kJ/mol (109%) too favourable for the four in which HF replaces a borate's OH, and 6 (47%) off on average for the rest."], "members": [{"member": "SiF₃–OSi(OH)₃", "ωB97M-V": -0.7, "PBE0-D3(BJ)": -0.2, "r²SCAN-D4": -0.9, "LC-ωPBE-D3(BJ)": 1.0, "CCSD(T)": 1.4, "ωB97M-V in C-PCM": 0.6}, {"member": "SnF₃–OSn(OH)₃", "ωB97M-V": -9.1, "PBE0-D3(BJ)": -9.3, "r²SCAN-D4": -9.8, "LC-ωPBE-D3(BJ)": -7.4, "CCSD(T)": -6.1, "ωB97M-V in C-PCM": -7.6}, {"member": "TiF₃–OTi(OH)₃", "ωB97M-V": 13.9, "PBE0-D3(BJ)": 16.8, "r²SCAN-D4": 15.3, "LC-ωPBE-D3(BJ)": 16.0, "CCSD(T)": 23.9, "ωB97M-V in C-PCM": 13.5}, {"member": "ZrF₃–OZr(OH)₃", "ωB97M-V": 9.3, "PBE0-D3(BJ)": 12.0, "r²SCAN-D4": 10.7, "LC-ωPBE-D3(BJ)": 10.4, "CCSD(T)": 17.0, "ωB97M-V in C-PCM": 10.7}, {"member": "HfF₃–OHf(OH)₃", "ωB97M-V": 10.1, "PBE0-D3(BJ)": 11.7, "r²SCAN-D4": 10.5, "LC-ωPBE-D3(BJ)": 10.4, "CCSD(T)": 15.8, "ωB97M-V in C-PCM": 14.4}], "agreement": {"margin": 4.0, "all methods": {"on_each_member's_sign": {"agree": 4, "disagree": 0, "too_close_to_tell": 1}, "on_each_pair's_order": {"agree": 7, "disagree": 0, "too_close_to_tell": 3}}, "PBE0-D3(BJ) against ωB97M-V": {"on_each_member's_sign": {"agree": 4, "disagree": 0, "too_close_to_tell": 1}, "on_each_pair's_order": {"agree": 8, "disagree": 0, "too_close_to_tell": 2}, "mean_difference": 1.5, "mean_absolute_difference_as_percent_of_the_mean_size": 18.3, "mean_absolute_difference_in_changes_between_members_as_percent_of_their_mean_size": 14.8}, "r²SCAN-D4 against ωB97M-V": {"on_each_member's_sign": {"agree": 4, "disagree": 0, "too_close_to_tell": 1}, "on_each_pair's_order": {"agree": 8, "disagree": 0, "too_close_to_tell": 2}, "mean_difference": 0.46, "mean_absolute_difference_as_percent_of_the_mean_size": 9.5, "mean_absolute_difference_in_changes_between_members_as_percent_of_their_mean_size": 10.2}, "LC-ωPBE-D3(BJ) against ωB97M-V": {"on_each_member's_sign": {"agree": 4, "disagree": 0, "too_close_to_tell": 1}, "on_each_pair's_order": {"agree": 8, "disagree": 0, "too_close_to_tell": 2}, "mean_difference": 1.38, "mean_absolute_difference_as_percent_of_the_mean_size": 16.0, "mean_absolute_difference_in_changes_between_members_as_percent_of_their_mean_size": 7.4}, "CCSD(T) against ωB97M-V": {"on_each_member's_sign": {"agree": 4, "disagree": 0, "too_close_to_tell": 1}, "on_each_pair's_order": {"agree": 8, "disagree": 0, "too_close_to_tell": 2}, "mean_difference": 5.7, "mean_absolute_difference_as_percent_of_the_mean_size": 66.1, "mean_absolute_difference_in_changes_between_members_as_percent_of_their_mean_size": 36.1}, "ωB97M-V in C-PCM against ωB97M-V": {"on_each_member's_sign": {"agree": 4, "disagree": 0, "too_close_to_tell": 1}, "on_each_pair's_order": {"agree": 7, "disagree": 0, "too_close_to_tell": 3}, "mean_difference": 1.62, "mean_absolute_difference_as_percent_of_the_mean_size": 20.6, "mean_absolute_difference_in_changes_between_members_as_percent_of_their_mean_size": 16.9}}}]}